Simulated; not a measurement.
{"formula": "In2S3", "space_group": "Imm2", "property": "Seebeck coefficient against doping and temperature", "of": {"carriers": "electrons"}, "method": {"name": "Boltzmann equation at a constant relaxation time, on r²SCAN's bands with spin–orbit coupling and without rVV10", "program": "The DFT code and BoltzTraP2 26.3.1", "known_error": "In our only tests with gaps over 1 eV in r²SCAN, on three oxides and TiCoSb, whose gaps reach 2.2 eV, it fell short of all 14 measured coefficients, typically by a third."}, "notes": ["BoltzTraP2 interpolated the bands from 163 k-points that symmetry leaves distinct, and misses further points near the edges by about 1 meV.", "Each mass is that of one parabolic band with as many electrons and the same conductivity or Seebeck coefficient.", "The values without an axis are for grains of all orientations side by side.", "While one sign of carrier conducts, the coefficient depends on how the relaxation time changes with energy, and not on its length. The second set of values has scattering in proportion to the density of states, which in doped crystals missed measurements by more, nearly always falling short, and sometimes had the wrong sign.", "The highest power factor is sought among the dopings of 10¹⁷ to 10²¹ per cm³ that give the coefficient the carriers' own sign, and leave the Fermi level within 0.5 eV of the gap.", "Doping only moves the Fermi level in the static crystal's bands, which is crude at 10²¹ per cm³. Phonon drag and polarons are left out, and whether the crystal can be so doped or so heated isn't calculated.", "The remaining notes are on the crystal's structure and ground state.", "The gap in r²SCAN+rVV10 is typically 20 to 30% too narrow, by our tests."], "caution": "Some of these results are doubtful; see the notes after them.", "structure": {"cell": {"a": 3.944, "b": 11.964, "c": 5.482}, "sites": [["In", "4d", 0, 0.1565, 0], ["S", "2a", 0, 0, 0.2718], ["S", "4d", 0, 0.3409, 0.2165]], "relaxed_in": "r²SCAN+rVV10", "starting_structure": "a calculated one from the Alexandria database"}, "values": {"net_doping_per_cm3": [1e+18, 1e+19, 1e+20, 1e+21], "seebeck_coefficient_microvolt_per_K": {"300 K": [-298, -124, -34, null], "600 K": [-390, -201, -67, null], "900 K": [-446, -254, -99, null]}, "seebeck_coefficient_with_scattering_by_density_of_states_microvolt_per_K": {"300 K": [-246, -85, -12, null], "600 K": [-333, -149, -28, null], "900 K": [-385, -194, -46, null]}, "seebeck_coefficient_by_axis_microvolt_per_K": {"a": {"300 K": [-298, -125, -35, null], "600 K": [-390, -202, -69, null], "900 K": [-447, -255, -101, null]}, "b": {"300 K": [-297, -124, -33, null], "600 K": [-389, -201, -66, null], "900 K": [-445, -252, -97, null]}, "c": {"300 K": [-297, -124, -34, null], "600 K": [-389, -201, -67, null], "900 K": [-446, -253, -98, null]}}, "conductivity_over_relaxation_time_1e18_per_ohm_m_s": {"300 K": [0.12, 1.2, 9.3, null], "600 K": [0.12, 1.1, 9.1, null], "900 K": [0.11, 1.0, 8.7, null]}, "conductivity_over_relaxation_time_by_axis_1e18_per_ohm_m_s": {"a": {"300 K": [0.14, 1.3, 11, null], "600 K": [0.13, 1.3, 10, null], "900 K": [0.12, 1.2, 9.9, null]}, "b": {"300 K": [0.11, 1.0, 8.0, null], "600 K": [0.1, 0.97, 7.8, null], "900 K": [0.093, 0.9, 7.5, null]}, "c": {"300 K": [0.13, 1.2, 9.4, null], "600 K": [0.12, 1.1, 9.1, null], "900 K": [0.11, 1.0, 8.7, null]}}, "undoped_seebeck_coefficient_microvolt_per_K": {"900 K": -487}, "undoped_seebeck_coefficient_with_scattering_by_density_of_states_microvolt_per_K": {"900 K": -679}, "undoped_seebeck_coefficient_by_axis_microvolt_per_K": {"a": {"900 K": -246}, "b": {"900 K": -722}, "c": {"900 K": -645}}, "undoped_conductivity_over_relaxation_time_1e18_per_ohm_m_s": {"900 K": 0.0037}, "undoped_conductivity_over_relaxation_time_by_axis_1e18_per_ohm_m_s": {"a": {"900 K": 0.0049}, "b": {"900 K": 0.0028}, "c": {"900 K": 0.0034}}, "undoped_carriers_of_each_sign_per_cm3": {"900 K": 2.9e+16}, "fermi_level_above_the_conduction_band_bottom_eV": {"300 K": [-0.02, 0.07, 0.31, null], "600 K": [-0.1, 0.04, 0.3, null], "900 K": [-0.21, -0.01, 0.28, null]}, "conductivity_mass_in_electron_masses": {"300 K": [0.23, 0.24, 0.3, null], "600 K": [0.24, 0.25, 0.31, null], "900 K": [0.26, 0.27, 0.32, null]}, "seebeck_mass_in_electron_masses": {"300 K": [0.22, 0.22, 0.24, null], "600 K": [0.22, 0.23, 0.25, null], "900 K": [0.23, 0.23, 0.25, null]}, "highest_power_factor_over_relaxation_time_1e10_W_per_m_K2_s": {"300 K": 1.9, "600 K": 5.0, "900 K": 9.0}, "doping_at_that_power_factor_per_cm3": {"300 K": 9e+18, "600 K": 3e+19, "900 K": 5e+19}, "seebeck_coefficient_at_that_power_factor_microvolt_per_K": {"300 K": -134, "600 K": -137, "900 K": -137}, "gap_of_these_bands_eV": 1.23}, "ground_state": {"method": "r²SCAN+rVV10", "program": "dft", "energy_above_hull_meV_per_atom": 69, "magnetic_order": "none"}, "notes_on_the_results": {"notes": ["The bands have a gap of 1.23 eV, against a gap of 1.23 eV without spin–orbit coupling.", "Within 0.3 eV of their bottom, the conduction bands have minima at Γ (one valley).", "The undoped values hang on the gap, and the coefficient above all on the assumption that electrons and holes have the same relaxation time. At 900 K they hold only for a perfect crystal, since a real one's defects can outnumber so few carriers. At 300 and 600 K the gap is too wide for the sums to give them.", "A null Seebeck coefficient at one doping is where the Fermi level would lie over 0.5 eV beyond the gap, which wasn't calculated.", "The remaining notes are on the crystal's structure and ground state.", "The crystal lies 69 meV per atom above another structure of this formula, a measured one (COD 4000813) in space group I4_1/amd."]}, "run_times": {"this_property": ["r²SCAN single point, 2 runs (5 atoms): 6 s (72 k-points) and 9 s (320 k-points) on 4 vCPUs (AMD EPYC).", "r²SCAN single point with band energies, 2 runs (5 atoms, 72 k-points): 5 s (bands at 8 k-points) and 10 s (bands at 96 k-points) on 4 vCPUs (AMD EPYC).", "r²SCAN+SOC single point with band energies, 2 runs (5 atoms, 72 k-points): 12 s (bands at 65 k-points) and 17 s (bands at 95 k-points) on 16 vCPUs (Intel Xeon).", "r²SCAN+SOC single point with band energies (5 atoms, 72 k-points, bands at 31 k-points): 30 s on 4 vCPUs (Intel Xeon).", "BoltzTraP2, band interpolation and Boltzmann transport (5 atoms, 8 bands, 163 irreducible k-points): 6 s on 4 vCPUs (AMD EPYC).", "BoltzTraP2, band interpolation and search for valleys (5 atoms, 8 bands, 163 irreducible k-points): 3 s on 4 vCPUs (AMD EPYC).", "Together these used 12 vCPU-minutes."]}}